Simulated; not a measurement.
{"formula": "Th2H2Se3", "space_group": "Immm", "property": "refractive index and optical absorption", "method": {"name": "r²SCAN by independent particles, moved to HSE06's gap, without excitons, local fields, phonons or spin–orbit coupling", "program": "dft", "known_error": "In our tests on 54 crystals with direct gaps over 1.2 eV, it missed the refractive index measured below the gap by 3% on average, while Abbe numbers were about a quarter too high, and absorption near the edge was often only half the measured."}, "notes": ["The onsets share the error of HSE06's gap. In our tests on 150 semiconductors to which it gave 1 to 4 eV, HSE06 missed the measured gap by 0.3 eV on average, and was up to about 1 eV too narrow in ionic ones."], "caution": "Some of these results are doubtful; see the notes after them.", "values": {"refractive_index_at_long_wavelengths": 2.84, "electronic_permittivity": 8.07, "refractive_index_at_589_nm": 3.13, "refractive_index_at_589_nm_by_polarisation": {"along a": 3.05, "along b": 3.14, "along c": 3.21}, "birefringence_at_long_wavelengths": 0.076, "birefringence_at_589_nm": 0.168, "abbe_number": null, "onset_of_direct_absorption_at_1_per_μm_eV": 2.17, "onset_above_band_gap_eV": 0.64, "onset_of_direct_absorption_at_10_per_μm_eV": 3.12, "direct_absorption_at_589_nm_per_μm": 0.75, "efficiency_of_an_ideal_solar_cell_0.5_μm_thick_by_direct_absorption_percent": 12.8}, "structure": {"cell": {"a": 4.015, "b": 4.173, "c": 17.052}, "sites": [["Th", "4i", 0, 0, 0.372], ["H", "4j", 0.5, 0, 0.4233], ["Se", "2b", 0, 0.5, 0.5], ["Se", "4i", 0, 0, 0.1892]], "relaxed_in": "r²SCAN", "starting_structure": "a calculated one from the Alexandria database"}, "ground_state": {"method": "r²SCAN", "program": "dft", "energy_above_hull_meV_per_atom": 38, "magnetic_order": "none"}, "notes_on_the_results": {"notes": ["Every transition is moved up by 0.58 eV, which makes the least direct gap 1.87 eV, as in HSE06. The band gap in HSE06 is 1.53 eV, and without phonons nothing is absorbed between the two.", "The transition across r²SCAN's least direct gap, at Γ, is forbidden or nearly so: its Kane energy 2|p|²/m is under 0.01 eV. The first transition at that point whose mean Kane energy is 1 eV or more lies 1.23 eV higher.", "Some polarisation reaches 1 per μm at 2.07 eV, and at 2.47 eV all of them do, a spread of 0.40 eV. By axis, it is first reached at 2.47 eV along a, 2.35 eV along b and 2.07 eV along c.", "Up to 9 eV, the mean ε₂, smoothed by 0.1 eV, has peaks of 12 at 4.7 eV and 13 at 5.6 eV.", "Light of 589 nm lies above the direct gap, so the index there is the real part of a complex one, which we haven't tested and which can change fast with the wavelength. The mean index rises by 0.2770 from 656 to 486 nm, for an Abbe number of 7.7, which doesn't count, since the crystal absorbs at or near those wavelengths.", "Sunlight (AM1.5G) offers 28.0 mA/cm² above the band gap of 1.53 eV, of which a film 500 nm thick on a mirror, with no reflection at its front, absorbs 11.5 by direct transitions. With only the radiative loss of a perfect absorber with that gap, a film's efficiency would be 12.8%. With so indirect a gap a real film also absorbs with a phonon's help, as silicon does, and could be far more efficient.", "Spin–orbit coupling, which is left out, narrows the band gap by 0.05 eV, but hardly changes the least direct one.", "The remaining notes are on the crystal's structure and ground state.", "At its size, the gap in r²SCAN is typically 20 to 40% too narrow, by our tests, and can be under half the real one."]}, "run_times": {"this_property": ["HSE06 single point with band energies (7 atoms, 147 k-points, bands at 5 k-points): 29 s on 16 vCPUs (Intel Xeon).", "r²SCAN single point with independent-particle optics (7 atoms, 147 k-points, 89 bands, k·p interpolation between the k-points): 74 s on 4 vCPUs (Intel Xeon).", "r²SCAN single point with independent-particle optics (7 atoms, 147 k-points, 1 k-point for the optics, 35 empty bands): 16 s on 4 vCPUs (Intel Xeon).", "Together these used 14 vCPU-minutes."]}}